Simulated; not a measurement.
{"material": "amorphous SiO₂/largely crystalline HfO₂ with an oxide layer of 50% Ta and 50% Y, at 3.6×10¹⁴ cations/cm²", "family": "thinner and thicker dipole layers between amorphous silica and largely crystalline hafnia", "design": {"dopant": "Y", "codopant": "Ta", "share": 50, "cations": 4}, "added_cations_1e14_per_cm2": {"Ta": 1.81, "Y": 1.81}, "method": "Learned potentials made this structure. NEP89 quenched the two films, and PET-MAD relaxed them, and then, with every mass set to 25 u, melted the middle of the stack at 5000 K, held it at 3200 K for 4.5 ps, cooled it to 1400 K in 9 ps and then to 100 K, and relaxed it. r²SCAN at 500 eV (PAW, Γ point, dipole correction) then relaxed it for up to 12 steps, towards 0.12 eV/Å. Atoms tagged 0 stayed where the potentials put them, and those tagged 2 moved as one body. The undoped stacks' and crystalline oxides' values were calculated beforehand in the DFT code, with the same PAW files. A threshold shift is the vacuum step of a blank, which is the same stack with a layer of HfO₂, less this stack's. The blank's layer has as many cations as this one. What HSE06 adds to the blank is taken from a blank with eight. No cell was tested for whether bonds still join the silica to the hafnia.", "check_against_measurements": "At this dose the method failed its check. With La, Al and Y, mean shifts from the blank were 0.165 V off, where predicting no shift gives 0.166, though the three came out in the measured order. From the stack with no layer, which wasn't the check's zero, they were 0.05 V off. The measured values were interpolated or scaled from other doses, and the other elements and quantities are unchecked at this one. Measured with Ta alone, in other stacks: about +0.1 V from a cap of unknown dose (Sato et al., VLSI Symposium 2008). Measured with Y alone, in other stacks: −0.14 V for 0.1 nm of its oxide, and −0.22 V for 0.7 nm (Zheng et al., IEEE Transactions on Electron Devices, 2022).", "limits": "There is no silicon channel, gate metal or fixed charge, and the layer was put at the interface by hand. The potentials have no explicit long-range electrostatics. PET-MAD's energies favour large dipoles more than r²SCAN's do, so it probably exaggerates differences between layers. The slab's free faces can set its gap. The melt's height is fixed by an assumed volume for each oxide, which the added thickness mostly repeats.", "note": "This is one small glass. Its step scatters from glass to glass by 0.6 to 1.2 V, depending on the layer, so only the mean of many is a prediction. A state's shares are as the DFT code divides it among the atoms, and another division would give other shares.", "zero_of_the_shifts": "The blank only adds HfO₂ to HfO₂, which should shift nothing, yet its vacuum step lies 0.21 ± 0.05 V from that of the stack with no layer, for an unknown cause. So the zero of these shifts is unsure by about that much, and those from the blank were mostly more negative than the measured ones. This layer's mean shift is negative from the blank and positive from the stack with no layer, so the calculation doesn't show which way it moves a threshold.", "threshold_shift_of_all_cells_V": {"mean": -0.13, "standard_error": 0.082, "cells": 127, "mean_from_the_stack_with_no_layer": 0.084}, "r2SCAN": {"vacuum_step_hafnia_less_silica_eV": -1.825, "slab_gap_eV": 4.212, "highest_filled_state_shares": {"O": 0.96, "Si": 0.03, "Hf": 0.0, "Y": 0.01, "Ta": 0.0}, "lowest_empty_state_shares": {"O": 0.39, "Si": 0.0, "Hf": 0.61, "Y": 0.0, "Ta": 0.0}, "threshold_shift_V": 0.362, "largest_force_left_eV_per_angstrom": 0.092, "dopants": {"Ta": {"effective_coordination_number": 4.33, "oxygen_bond_angstrom": 1.893, "share_of_its_oxygens_on_Si": 0.3, "share_of_its_oxygens_on_Hf": 0.6}, "Y": {"effective_coordination_number": 4.67, "oxygen_bond_angstrom": 2.227, "share_of_its_oxygens_on_Si": 0.45, "share_of_its_oxygens_on_Hf": 0.45}}, "Si_O_Si_bridges": 45, "oxygens_on_one_Si": 6, "O_O_bonds": 0}, "structure_from_the_learned_potentials": {"cell_angstrom": [10.5, 10.5, 28.0], "elements": "O Si O Si O O Si Si O Si O Si O O O O Si O O O O Si Si O O O Si O O O O O Si O O O O Si O O O O Si O O Si Si Si O O O Si O O Si O O O O O O Si Si O O O O O Si Si Si Si O O O O O Hf O Hf O Hf O O O O Hf O O O Hf O O O Hf Hf O O O O O Hf O O O Hf O O O O O Hf Hf Hf Hf Hf Hf O O Hf O O O O Hf Hf O Hf O O Hf O Hf O O O O Hf Hf Hf O O O O Y O O O Ta Y Ta O O O O O", "tags": "110001111000001110101000011001101010100010010100000011001001111111111100121211121111221212211211111221221222122112122122212212122222111122121211111111111111", "positions_angstrom": [[5.624, 1.895, 13.692], [4.475, 1.586, 12.605], [5.775, 4.204, 5.572], [0.482, 7.724, 6.215], [7.397, 4.171, 7.582], [2.948, 3.706, 9.97], [5.727, 10.154, 11.014], [2.153, 7.684, 12.257], [7.018, 3.998, 12.424], [7.151, 4.893, 6.135], [1.87, 5.605, 8.45], [2.647, 4.184, 8.461], [4.549, 8.046, 6.473], [10.038, 4.964, 7.446], [7.165, 2.42, 9.675], [7.263, 5.239, 10.198], [6.411, 6.546, 9.83], [0.224, 9.252, 5.671], [7.568, 7.688, 9.764], [6.677, 8.81, 7.586], [5.096, 1.158, 11.182], [1.114, 0.074, 6.123], [10.056, 5.0, 5.815], [2.691, 8.866, 8.376], [0.391, 0.531, 7.491], [1.201, 4.265, 11.773], [2.783, 3.965, 11.551], [0.072, 7.45, 7.79], [1.223, 1.496, 5.342], [10.408, 5.936, 10.034], [1.042, 1.085, 13.03], [8.544, 4.627, 5.311], [3.002, 9.143, 9.933], [0.797, 4.043, 5.335], [3.317, 2.689, 12.375], [3.434, 2.932, 5.626], [6.914, 10.193, 9.903], [5.918, 7.465, 7.104], [4.088, 4.281, 7.725], [10.306, 6.548, 5.333], [3.604, 7.477, 13.054], [8.363, 1.619, 7.676], [0.286, 5.98, 8.471], [9.11, 3.425, 10.884], [2.669, 10.062, 6.176], [8.113, 4.578, 11.397], [9.507, 0.617, 8.299], [7.537, 9.067, 8.931], [5.611, 6.534, 8.396], [2.092, 7.518, 6.163], [8.942, 9.605, 8.404], [4.738, 3.371, 6.529], [8.11, 1.207, 11.965], [9.665, 1.173, 9.807], [7.131, 2.637, 8.066], [1.788, 3.089, 7.588], [0.974, 6.648, 12.48], [5.706, 2.26, 7.299], [6.842, 6.506, 6.167], [9.185, 5.518, 12.204], [4.57, 9.308, 10.205], [8.469, 1.947, 10.608], [4.731, 6.382, 12.434], [5.347, 6.818, 11.013], [3.728, 5.155, 12.108], [2.462, 7.8, 10.682], [6.134, 9.608, 12.467], [2.256, 10.413, 10.718], [2.071, 0.053, 12.34], [0.193, 5.536, 11.594], [1.808, 2.898, 5.951], [3.081, 8.616, 6.811], [3.484, 10.43, 16.983], [1.799, 9.044, 22.685], [0.131, 0.357, 16.976], [5.3, 9.041, 22.681], [5.018, 7.965, 18.558], [0.128, 6.774, 18.524], [8.821, 5.67, 18.891], [3.55, 2.644, 22.247], [3.421, 4.979, 17.111], [3.619, 1.127, 18.516], [8.27, 8.34, 15.116], [5.597, 8.15, 15.583], [3.552, 4.114, 20.856], [7.052, 4.112, 20.865], [5.367, 4.266, 17.342], [1.808, 6.6, 22.63], [10.5, 8.259, 17.136], [0.049, 4.116, 20.869], [7.049, 2.639, 22.252], [3.538, 0.286, 13.113], [5.384, 0.231, 19.088], [8.799, 6.6, 22.637], [3.446, 6.766, 18.386], [0.146, 1.522, 18.608], [1.748, 10.021, 15.255], [8.141, 8.387, 18.151], [5.449, 4.091, 15.376], [1.803, 3.792, 22.677], [7.054, 1.387, 20.666], [6.944, 6.9, 15.098], [3.558, 6.642, 20.671], [0.042, 1.39, 20.671], [1.834, 7.935, 18.907], [5.302, 5.231, 21.153], [0.047, 9.362, 20.872], [7.052, 6.64, 20.675], [1.648, 5.388, 18.941], [3.548, 9.362, 20.865], [8.798, 3.791, 22.685], [8.702, 4.602, 17.105], [1.55, 4.062, 17.143], [3.551, 7.893, 22.258], [1.735, 9.309, 17.355], [0.049, 7.895, 22.265], [8.8, 5.232, 21.161], [1.75, 0.118, 19.035], [5.301, 1.348, 22.617], [7.05, 7.892, 22.261], [3.548, 1.387, 20.666], [8.814, 0.61, 18.974], [7.052, 9.359, 20.867], [5.301, 6.598, 22.631], [8.865, 9.506, 16.631], [0.048, 2.644, 22.255], [4.973, 2.425, 17.878], [5.301, 10.476, 21.148], [0.052, 6.642, 20.68], [8.798, 9.043, 22.689], [1.798, 10.479, 21.154], [5.297, 3.79, 22.678], [6.753, 7.151, 18.685], [7.306, 0.295, 16.724], [7.298, 3.3, 17.751], [10.056, 3.204, 17.754], [1.798, 1.352, 22.622], [8.798, 10.479, 21.155], [6.944, 1.312, 18.351], [1.803, 5.232, 21.155], [2.039, 2.549, 18.35], [8.796, 1.349, 22.628], [0.085, 5.516, 16.857], [5.268, 5.428, 19.029], [3.843, 9.06, 15.036], [5.898, 6.221, 13.511], [2.917, 7.798, 16.616], [8.056, 4.929, 15.106], [6.873, 3.581, 14.262], [7.49, 0.337, 13.749], [0.643, 0.956, 14.929], [1.635, 9.077, 12.853], [6.867, 5.957, 17.009], [7.968, 2.284, 14.823], [9.478, 0.143, 14.766], [1.196, 2.658, 15.622]]}, "structure_after_r2SCAN": {"cell_angstrom": [10.5, 10.5, 28.0], "elements": "O Si O Si O O Si Si O Si O Si O O O O Si O O O O Si Si O O O Si O O O O O Si O O O O Si O O O O Si O O Si Si Si O O O Si O O Si O O O O O O Si Si O O O O O Si Si Si Si O O O O O Hf O Hf O Hf O O O O Hf O O O Hf O O O Hf Hf O O O O O Hf O O O Hf O O O O O Hf Hf Hf Hf Hf Hf O O Hf O O O O Hf Hf O Hf O O Hf O Hf O O O O Hf Hf Hf O O O O Y O O O Ta Y Ta O O O O O", "tags": "110001111000001110101000011001101010100010010100000011001001111111111100121211121111221212211211111221221222122112122122212212122222111122121211111111111111", "positions_angstrom": [[5.372, 1.94, 13.642], [4.252, 1.564, 12.553], [5.775, 4.204, 5.572], [0.482, 7.724, 6.215], [7.397, 4.171, 7.582], [2.889, 3.671, 9.957], [5.612, 10.157, 10.964], [1.994, 7.681, 12.216], [6.857, 3.997, 12.401], [7.151, 4.893, 6.135], [1.87, 5.605, 8.45], [2.647, 4.184, 8.461], [4.549, 8.046, 6.473], [10.038, 4.964, 7.446], [7.114, 2.396, 9.666], [7.199, 5.231, 10.194], [6.373, 6.556, 9.839], [0.224, 9.252, 5.671], [7.535, 7.697, 9.788], [6.677, 8.81, 7.586], [4.934, 1.147, 11.156], [1.114, 0.074, 6.123], [10.056, 5.0, 5.815], [2.691, 8.866, 8.376], [0.391, 0.531, 7.491], [1.065, 4.256, 11.73], [2.639, 3.956, 11.514], [0.072, 7.45, 7.79], [1.223, 1.496, 5.342], [10.336, 5.936, 10.013], [0.767, 1.046, 12.973], [8.544, 4.627, 5.311], [2.89, 9.152, 9.934], [0.797, 4.043, 5.335], [3.097, 2.662, 12.344], [3.434, 2.932, 5.626], [6.824, 10.18, 9.873], [5.918, 7.465, 7.104], [4.088, 4.281, 7.725], [10.306, 6.548, 5.333], [3.442, 7.47, 12.984], [8.363, 1.619, 7.676], [0.286, 5.98, 8.471], [9.006, 3.388, 10.942], [2.669, 10.062, 6.176], [7.996, 4.547, 11.411], [9.507, 0.617, 8.299], [7.537, 9.067, 8.931], [5.611, 6.534, 8.396], [2.092, 7.518, 6.163], [8.942, 9.605, 8.404], [4.738, 3.371, 6.529], [7.963, 1.174, 11.966], [9.608, 1.154, 9.827], [7.131, 2.637, 8.066], [1.788, 3.089, 7.588], [0.837, 6.633, 12.472], [5.706, 2.26, 7.299], [6.842, 6.506, 6.167], [9.064, 5.506, 12.196], [4.452, 9.299, 10.206], [8.39, 1.908, 10.627], [4.563, 6.388, 12.366], [5.257, 6.816, 10.983], [3.592, 5.138, 12.055], [2.291, 7.812, 10.646], [5.969, 9.596, 12.418], [2.102, 10.404, 10.712], [1.856, 0.049, 12.323], [0.062, 5.528, 11.573], [1.808, 2.898, 5.951], [3.081, 8.616, 6.811], [2.889, 10.419, 16.981], [1.14, 9.081, 22.631], [-0.417, 0.416, 16.92], [4.641, 9.079, 22.627], [4.361, 7.984, 18.537], [-0.484, 6.792, 18.485], [8.191, 5.72, 18.86], [2.891, 2.682, 22.193], [2.803, 4.992, 17.028], [2.991, 1.173, 18.462], [7.654, 8.561, 15.08], [4.986, 8.007, 15.603], [2.894, 4.151, 20.802], [6.393, 4.15, 20.812], [4.749, 4.288, 17.235], [1.149, 6.638, 22.576], [9.838, 8.323, 17.159], [-0.61, 4.154, 20.815], [6.39, 2.677, 22.198], [3.312, 0.295, 13.112], [4.744, 0.286, 19.038], [8.14, 6.637, 22.583], [2.817, 6.766, 18.34], [-0.467, 1.553, 18.554], [1.221, 10.017, 15.228], [7.394, 8.45, 18.013], [5.009, 4.091, 15.299], [1.144, 3.83, 22.623], [6.395, 1.425, 20.612], [6.498, 6.979, 15.121], [2.899, 6.679, 20.617], [-0.617, 1.428, 20.617], [1.212, 7.956, 18.868], [4.643, 5.268, 21.1], [-0.612, 9.4, 20.818], [6.394, 6.678, 20.621], [1.036, 5.409, 18.905], [2.889, 9.399, 20.811], [8.139, 3.828, 22.631], [8.095, 4.613, 17.106], [0.941, 4.086, 17.081], [2.892, 7.93, 22.204], [1.117, 9.327, 17.327], [-0.61, 7.933, 22.211], [8.141, 5.269, 21.107], [1.119, 0.148, 18.993], [4.642, 1.385, 22.563], [6.391, 7.93, 22.207], [2.89, 1.424, 20.612], [8.179, 0.604, 18.872], [6.393, 9.397, 20.813], [4.642, 6.635, 22.577], [8.269, 9.636, 16.647], [-0.611, 2.681, 22.201], [4.338, 2.432, 17.73], [4.642, 10.513, 21.094], [-0.607, 6.68, 20.626], [8.139, 9.081, 22.635], [1.139, 10.517, 21.1], [4.638, 3.827, 22.624], [6.093, 7.164, 18.625], [6.694, 0.423, 16.607], [6.673, 3.335, 17.769], [9.458, 3.234, 17.711], [1.139, 1.389, 22.568], [8.139, 10.517, 21.101], [6.294, 1.358, 18.274], [1.144, 5.27, 21.101], [1.41, 2.586, 18.31], [8.137, 1.386, 22.574], [-0.524, 5.555, 16.837], [4.61, 5.44, 18.962], [3.304, 9.051, 15.078], [5.683, 6.177, 13.482], [2.28, 7.795, 16.581], [7.609, 5.053, 15.121], [6.516, 3.66, 14.23], [7.132, 0.391, 13.735], [0.197, 0.988, 14.835], [1.488, 9.06, 12.866], [6.267, 5.947, 16.984], [7.648, 2.435, 14.865], [9.05, 0.184, 14.716], [0.701, 2.693, 15.565]]}, "run_times": ["melt and quench of 2 cells with the learned potential PET-MAD, 64 runs (156 atoms): 2,221 to 5,518 s each on 4 vCPUs (AMD EPYC, Intel Xeon).", "r²SCAN relaxation, 127 runs (156 atoms): 96 to 543 s each on 16 vCPUs (AMD EPYC, Intel Xeon).", "HSE06 single point, 4 runs (156 atoms): 345 to 803 s each on 16 vCPUs (AMD EPYC, Intel Xeon)."]}